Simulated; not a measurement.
{"formula": "Y3Sc2In3", "space_group": "Immm", "property": "electric field gradients and quadrupole couplings", "method": {"name": "r²SCAN", "program": "dft", "known_error": "In our tests on 74 crystals, 83 quadrupole couplings of various elements lay typically 10% from the measured ones, and within 25% four times in five, though small ones can be far off."}, "notes": ["The gradients are for atoms at rest. Vzz is the tensor's principal value of largest size. A coupling is the size of eQVzz/h, for the isotope's tabulated quadrupole moment Q (Stone, IAEA, INDC(NDS)-0833, 2021). A site's number counts its element's sites in the structure's order.", "Spin–orbit coupling is left out, which can move the gradients at and beside In. In our tests it moved some heavy elements' by next to nothing, and Bi's in Bi₂Se₃ by over half."], "caution": "Some of these results are doubtful; see the notes after them.", "structure": {"cell": {"a": 3.74, "b": 5.21, "c": 21.525}, "sites": [["Y", "2a", 0, 0, 0], ["Y", "4j", 0.5, 0, 0.375], ["Sc", "4i", 0, 0, 0.2397], ["In", "2c", 0.5, 0.5, 0], ["In", "4j", 0.5, 0, 0.1305]], "relaxed_in": "r²SCAN", "starting_structure": "a calculated one from the Alexandria database"}, "values": {"sites": {"Y1": {"Vzz_1e21_V_per_m2": 1.27, "asymmetry": 0.77}, "Y2": {"Vzz_1e21_V_per_m2": -2.56, "asymmetry": 0.35}, "Sc": {"Vzz_1e21_V_per_m2": -1.68, "asymmetry": 0.7, "isotope": "45Sc", "quadrupole_coupling_size_MHz": 8.96, "highest_NQR_line_MHz": 1.82}, "In1": {"Vzz_1e21_V_per_m2": 3.31, "asymmetry": 0.16, "Vzz_axis": "along a", "isotope": "115In", "quadrupole_coupling_size_MHz": 61.7, "highest_NQR_line_MHz": 10.3}, "In2": {"Vzz_1e21_V_per_m2": -4.88, "asymmetry": 0.35, "Vzz_axis": "along b", "isotope": "115In", "quadrupole_coupling_size_MHz": 91.1, "highest_NQR_line_MHz": 15.0}}}, "ground_state": {"method": "r²SCAN", "program": "dft", "energy_above_hull_meV_per_atom": 79, "magnetic_order": "none"}, "notes_on_the_results": {"notes": ["By Löwdin's projections, In1's p orbital along the axis of Vzz holds 0.79 electrons, and the two across it 0.83 each on average; In2's p orbital along the axis of Vzz holds 0.92 electrons, and the two across it 0.84 each on average. These counts move charge from anions to cations, so they compare only between sites with like neighbours, and to about 0.03 electron. In our tests an imbalance of under 0.2 electron followed the gradient poorly.", "At Y1, Y2 and Sc, a coarser mesh of k-points may change the gradient by up to a quarter, or by 0.04 × 10²¹ V/m² where it is small."]}, "run_times": {"this_property": ["r²SCAN single point with electric field gradients, 2 runs (8 atoms): 12 s (960 k-points) and 19 s (2,160 k-points) on 16 vCPUs (AMD EPYC).", "r²SCAN single point (8 atoms, 480 k-points): 30 s on 4 vCPUs (AMD EPYC).", "Together these used 10 vCPU-minutes."]}}